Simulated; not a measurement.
{"material": "amorphous Al₇₂Sr₁₅B₁₃ oxide", "family": "silicate glasses and oxynitrides", "design": {"base": "Al", "second": "Sr", "second_percent": 15, "third": "B", "third_percent": 13, "fourth": null, "fourth_percent": 0, "nitrogen": 0}, "nominal_atomic_percent": {"Al": 29.69, "B": 5.36, "O": 58.76, "Sr": 6.19}, "method": "The learned potential PET-MAD-S 1.6 cooled 6 melts of about 99 atoms (starting temperature 3300 to 4000 K) at 91 to 110 K/ps, with its pressure corrected to DFT's, to 45% of their starting temperature, and then to 300 K in a few ps. r²SCAN+rVV10 then relaxed each glass's atoms and volume at 0 K. Springs kept the hot anions from pairing. So fast a quench leaves more disorder than a real glass has, and the composition may really crystallise or unmix. VASP then calculated the cells in r²SCAN+rVV10 at one k-point, without spin. A cell counts as relaxed if no force is over 0.15 eV/Å. A learned potential proposes how the ions follow a strain or a field, and directions in which it slides are pinned. That can leave one cell's modulus a fifth too high. The moduli are Voigt's averages, an upper bound. Neighbours are counted within 1.32 times the cation's usual distance to its three nearest anions, and their means are over the cations. The mean bond length averages each kind of bond's median. The formation energy is from the elements' crystals and molecules, whose runs had their own cutoff and k-meshes, with no correction. The electrons' responses are plain r²SCAN's. The spectrum is of independent electrons on a finer mesh, with the empty bands raised by HSE06's shift. Tauc's line is fitted where α is 30,000 to 200,000 per cm, and no gap is given where it ends well below the cells' lowest transitions. The index is at 633 nm, from ε∞ in a finite field, with that spectrum's dispersion.", "check_against_measurements": {"summary": "Against measurements on dense films and bulk glasses of oxides and oxynitrides, this method's mean error, and its root-mean-square error in a change, were: density 1% low and 5% (45 cases); Young's modulus 18% low and 21% (29 cases); index 1% high and 3% (34 cases); dielectric constant κ 3% low and 37% (76 cases); Tauc gap 13% low and 23% (31 cases, and 1 with no value). Over amorphous materials of all sorts, they were 1% high and 2% for 50 bond lengths, and 1% high and 13% for 53 coordination numbers. No formation energy or thermal conductivity was compared.", "properties": {"density": {"bar": "met", "least_change_taken_as_resolved": "12%"}, "Young's modulus": {"bar": "missed, with an error in a change of 21% (23% among films), against a bar of 11% and 64% for predicting no change", "least_change_taken_as_resolved": "26%"}, "refractive index": {"bar": "missed, with an error in a change of 4.1% among films, against a bar of 3.5% and 19% for predicting no change", "least_change_taken_as_resolved": "7%"}, "dielectric constant κ": {"bar": "missed, with an error in a change of 37% (45% among films), against a bar of 15% and 90% for predicting no change", "least_change_taken_as_resolved": "45%"}, "Tauc gap": {"bar": "missed, with an error in a change of 23%, against a bar of 9% and 39% for predicting no change", "least_change_taken_as_resolved": "26%"}, "mean bond length": {"bar": "missed, with an error in a change of 2.7% among films, against a bar of 2% and 22% for predicting no change", "least_change_taken_as_resolved": "4%"}, "mean coordination number": {"bar": "missed, with an error in a change of 13% (15% among films), against a bar of 10% and 69% for predicting no change", "least_change_taken_as_resolved": "17%"}}}, "density_g_per_cm3": {"mean": 3.153, "standard_error": 0.033, "cells": 6}, "youngs_modulus_gpa": {"mean": 100.574, "standard_error": 4.347, "cells": 6}, "refractive_index": {"mean": 1.646, "standard_error": 0.004, "cells": 4}, "static_dielectric_constant": {"mean": 7.861, "standard_error": 0.306, "cells": 4}, "tauc_gap_ev": {"mean": 5.656, "standard_error": 0.029, "cells": 4}, "mean_coordination": {"mean": 4.471, "standard_error": 0.047, "cells": 6}, "mean_bond_length_angstrom": {"mean": 1.923, "standard_error": 0.006, "cells": 6}, "formation_energy_ev_per_atom": {"mean": -3.164, "standard_error": 0.007, "cells": 6}, "reuss_lower_bound_on_youngs_modulus_gpa": 93.736, "neighbours": {"Al": {"O": {"number": 4.273, "median_distance_angstrom": 1.784}}, "B": {"O": {"number": 3.062, "median_distance_angstrom": 1.376}}, "O": {"Al": {"number": 2.161, "median_distance_angstrom": 1.784}, "B": {"number": 0.282, "median_distance_angstrom": 1.376}, "Sr": {"number": 0.693, "median_distance_angstrom": 2.58}}, "Sr": {"O": {"number": 6.694, "median_distance_angstrom": 2.58}}}, "spectrum": {"note": "Near and below the gap it includes the defect states that so fast a quench leaves.", "photon_energy_ev": [4.7, 5.2, 5.7, 6.2, 6.7, 7.2, 7.7, 8.2, 8.7], "epsilon_2": [0.0, 0.003, 0.018, 0.075, 0.206, 0.373, 0.592, 0.831, 1.167]}, "notes_on_the_results": {"remarks": ["HSE06's highest filled and lowest empty levels at Γ, which may be a defect's, lie 5.38, 5.30, 5.09, 5.39 eV apart in the cells. It puts the six levels on each side of the gap 1.15 eV further apart, on average, than r²SCAN does.", "Tauc's line is fitted to the cells' mean r²SCAN spectrum of independent electrons, raised by that much, where α is 30,000 to 200,000 cm⁻¹. α first reaches 10,000 cm⁻¹ at 6.10 eV and 100,000 cm⁻¹ at 7.60 eV.", "The cells' own indices are 1.643, 1.649, 1.636, 1.656, and those cells' mean density is 3.194 g/cm³."]}, "run_times": ["melt and quench on the learned potential PET-MAD-S 1.6 (with VASP's single points, to correct its pressure), 6 runs (97 to 102 atoms): 5,754 to 8,146 s each on 4 vCPUs (AMD EPYC).", "r²SCAN+rVV10 relaxation in VASP, 6 runs (97 to 102 atoms): 227 to 1,111 s each on 16 vCPUs (AMD EPYC, Intel Xeon).", "r²SCAN response to a field in VASP, 4 runs (97 to 102 atoms): 526 to 1,645 s each on 16 vCPUs (AMD EPYC, Intel Xeon).", "r²SCAN+rVV10 force constants in VASP, 4 runs (97 to 102 atoms): 552 to 1,318 s each on 16 vCPUs (AMD EPYC).", "r²SCAN+rVV10 elastic constants in VASP, 6 runs (97 to 102 atoms): 781 to 1,950 s each on 16 vCPUs (AMD EPYC, Intel Xeon).", "HSE06 levels in VASP, 4 runs (97 to 102 atoms): 88 to 175 s each on 16 vCPUs (AMD EPYC, Intel Xeon).", "r²SCAN optical spectrum in VASP, 4 runs (97 to 102 atoms): 530 to 826 s each on 16 vCPUs (AMD EPYC, Intel Xeon)."]}